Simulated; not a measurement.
{"formula": "Fe3Si", "space_group": "Immm", "property": "electric field gradients and quadrupole couplings", "method": {"name": "r²SCAN", "program": "dft", "known_error": "In our tests on 74 crystals, none a known magnet or with a U, 83 quadrupole couplings lay typically 10% from the measured ones, but small ones can be far off, and in four salts with nearly degenerate d orbitals Fe's Mössbauer splittings were mostly 1.6 to 3 times too large."}, "notes": ["The gradients are for atoms at rest. Vzz is the tensor's principal value of largest size. A site's number counts its element's sites in the structure's order.", "The gradients are those of the magnetic state, whose order, uneven filling of the orbitals or slight distortion can give a site a gradient or an asymmetry that the structure's symmetry forbids. Where it makes a site's atoms differ, the largest is given.", "The remaining notes are on the crystal's structure and ground state.", "r²SCAN puts the magnetic metals Cr, Fe and Co too low in energy beside many of their compounds, so one that has been made can seem unstable, most of all where that element is among its competing phases.", "r²SCAN can give a metal moments that are too large, or that the real one lacks, and can choose the wrong order."], "caution": "Some of these results are doubtful; see the notes after them.", "structure": {"cell": {"a": 3.056, "b": 3.916, "c": 7.661}, "sites": [["Fe", "2a", 0, 0, 0], ["Fe", "4j", 0.5, 0, 0.2482], ["Si", "2c", 0.5, 0.5, 0]], "relaxed_in": "r²SCAN", "starting_structure": "a calculated one from the Alexandria database"}, "values": {"sites": {"Fe1": {"Vzz_1e21_V_per_m2": -6.48, "asymmetry": 0.29, "Vzz_axis": "along c"}, "Fe2": {"Vzz_1e21_V_per_m2": -1.07, "asymmetry": 0.98}, "Si": {"Vzz_1e21_V_per_m2": 1.39, "asymmetry": 0.34}}}, "ground_state": {"method": "r²SCAN", "program": "dft", "energy_above_hull_meV_per_atom": 33, "magnetic_order": "ferromagnetic"}, "notes_on_the_results": {"notes": ["By Löwdin's projections, Fe1's d orbitals hold 6.84 electrons, and dxy + dx²−y² − (dxz + dyz)/2 − dz² is −0.12, with z along the axis of Vzz; Fe2's d orbitals hold 6.83 electrons, and dxy + dx²−y² − (dxz + dyz)/2 − dz² is 0.00, with z along the axis of Vzz. These counts move charge from anions to cations, so they compare only between sites with like neighbours, and to about 0.03 electron. A positive imbalance makes Vzz more positive, but uneven p orbitals, which aren't counted, often outweigh it.", "At Si, a coarser mesh of k-points may change the gradient by up to a quarter, or by 0.04 × 10²¹ V/m² where it is small.", "Where the asymmetry is near 1, Vzz's sign and axis say little.", "The remaining notes are on the crystal's structure and ground state.", "The crystal lies 33 meV per atom above another structure of this formula, one from our own calculations in space group Pm-3n.", "Another structure of this formula, a measured one (COD 9015475) in space group Fm-3m, lies 18 meV per atom below the crystal."]}, "run_times": {"this_property": ["r²SCAN single point with electric field gradients, 2 runs (4 atoms, spin-polarised): 62 s (8,640 k-points) and 2.2 min (23,328 k-points) on 16 vCPUs (Intel Xeon).", "r²SCAN single point (4 atoms, 4,320 k-points, spin-polarised): 36 s on 16 vCPUs (Intel Xeon).", "Together these used 61 vCPU-minutes."]}}